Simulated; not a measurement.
{"formula": "Mn7Sb10O18Br8", "space_group": "P-1", "property": "orbital make-up of the electronic states", "method": {"name": "r²SCAN+U+rVV10 (U = 1.7 eV on Mn), with Löwdin's projections of the states", "program": "our DFT code", "known_error": "In our tests on eleven compounds of Cr to Ni, VASP's U, which acts on other orbitals than our DFT code's, gave the d states 1 to 9 points more of the valence edge, in one made the lowest empty state another band's, and moved the d states' centre up by up to 0.4 eV and the anion's p down by up to 0.6 in the five where those were compared, while another choice of orbitals often changes a share by 10 to 60% of itself."}, "notes": ["Our DFT code projects the states on free atoms' orbitals, made orthogonal by Löwdin's method, and our own script averages over energy, so counts and shares are approximate.", "A shell's centre is the mean energy of the middle 80% of its filled states, over all its element's atoms, and its marks are the means around their 10% and 90% points. Its count includes its share of the bonds, so a formally empty shell has one too.", "What a shell has below the lowest energy that is counted, as in the 2s bands of N, O and F, is left out, so its count can be short.", "Energies are from the valence-band top, and states are counted down to −12 eV, or −17 for Sb 5s. A shell may have gaps between its marks, so its centre is a mean and needn't be a level. Weight in a distant band can pull a mark far out, and the centre too.", "The U lowers the filled states of the shell that it acts on and raises the empty ones, so these figures depend on its size.", "The shares of the highest filled and the lowest empty state are means over any states that are degenerate with them. Those within 0.3 eV can differ, since a flatter band nearby can outweigh that state.", "The rest of the states lies in shells that aren't named, such as most elements' outer s, or in no orbital, as between the atoms. Most metals' empty p shells aren't projected on, so their neighbours' counts and shares take in part of that weight.", "These states are calculated without spin–orbit coupling, which would split Br 4p and Sb 5p.", "The remaining notes are on the crystal's structure and ground state.", "In our tests on oxides of divalent Mn or Ni, the gap in r²SCAN with a U was mostly too narrow, by up to 1.8 eV.", "r²SCAN+U+rVV10 can choose the wrong magnetic order, or give one to a crystal that really has none."], "structure": {"cell": {"a": 9.927, "b": 10.064, "c": 10.106, "alpha": 74.17, "beta": 66.01, "gamma": 65.28}, "sites": [["Mn", "1a", 0, 0, 0], ["Mn", "2i", 0.0111, 0.65, 0.874], ["Mn", "2i", 0.3454, 0.4611, 0.6022], ["Mn", "2i", 0.3548, 0.7368, 0.7008], ["Sb", "2i", 0.0149, 0.325, 0.7719], ["Sb", "2i", 0.3131, 0.7837, 0.3483], ["Sb", "2i", 0.3255, 0.4341, 0.9668], ["Sb", "2i", 0.3309, 0.1409, 0.864], ["Sb", "2i", 0.3352, 0.086, 0.4765], ["O", "2i", 0.0696, 0.5441, 0.0764], ["O", "2i", 0.0915, 0.1591, 0.9194], ["O", "2i", 0.2289, 0.2774, 0.0164], ["O", "2i", 0.2485, 0.295, 0.7084], ["O", "2i", 0.2586, 0.5628, 0.799], ["O", "2i", 0.3705, 0.9507, 0.3507], ["O", "2i", 0.4042, 0.6574, 0.5005], ["O", "2i", 0.4372, 0.9202, 0.6121], ["O", "2i", 0.4737, 0.2803, 0.8011], ["Br", "2i", 0.0242, 0.6323, 0.6072], ["Br", "2i", 0.0639, 0.9399, 0.7124], ["Br", "2i", 0.2857, 0.7849, 0.9898], ["Br", "2i", 0.3552, 0.4414, 0.3151]], "relaxed_in": "r²SCAN+U+rVV10 (U = 1.7 eV on Mn)", "starting_structure": "a measured one from the Crystallography Open Database"}, "values": {"filled_shells": {"Mn 3d": {"electrons_per_atom": 5.2, "centre_eV": -2.84, "lower_mark_eV": -4.8, "upper_mark_eV": -0.8}, "Sb 5s": {"electrons_per_atom": 1.6, "centre_eV": -6.77, "lower_mark_eV": -10.0, "upper_mark_eV": -1.3}, "Sb 5p": {"electrons_per_atom": 1.5, "centre_eV": -4.12, "lower_mark_eV": -6.1, "upper_mark_eV": -1.3}, "O 2p": {"electrons_per_atom": 5.1, "centre_eV": -3.98, "lower_mark_eV": -7.2, "upper_mark_eV": -1.6}, "Br 4p": {"electrons_per_atom": 5.6, "centre_eV": -2.41, "lower_mark_eV": -4.2, "upper_mark_eV": -1.0}}, "shares_within_0.3_eV_of_the_valence_band_top_percent": {"Mn 3d": 42, "O 2p": 31, "Br 4p": 17, "Sb 5p": 3, "Sb 5s": 2, "the rest": 4}, "shares_within_0.3_eV_of_the_conduction_band_bottom_percent": {"Sb 5p": 72, "O 2p": 7, "Br 4p": 6, "Mn 3d": 1, "Sb 5s": 1, "the rest": 14}, "shares_of_the_highest_filled_state_percent": {"Mn 3d": 41, "Br 4p": 28, "O 2p": 23, "Sb 5p": 2, "Sb 5s": 1, "the rest": 5}, "shares_of_the_lowest_empty_state_percent": {"Sb 5p": 73, "O 2p": 7, "Br 4p": 4, "Mn 3d": 1, "the rest": 15}}, "ground_state": {"method": "r²SCAN+U+rVV10", "program": "our DFT code", "energy_above_hull_meV_per_atom": 0, "magnetic_order": "antiferromagnetic"}, "run_times": {"this_property": ["Our DFT code, r²SCAN+U+rVV10 single point with density of states (86 atoms, 3×3×3 k-mesh, 144-point k-mesh for the density of states, spin-polarised): 30 min on 32 vCPUs (AMD EPYC)."]}}